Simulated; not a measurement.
{"material": "amorphous Si₆₄B₂₂Zr₁₄ oxide", "family": "silicate glasses and oxynitrides", "design": {"base": "Si", "second": "B", "second_percent": 22, "third": "Zr", "third_percent": 14, "fourth": null, "fourth_percent": 0, "nitrogen": 0}, "nominal_atomic_percent": {"B": 7.61, "O": 65.4, "Si": 22.15, "Zr": 4.84}, "method": "One cell of this glass, which learned potentials quenched from the melt and DFT then relaxed. One cell's values scatter about the glass's. Springs kept the hot anions from pairing. So fast a quench leaves more disorder than a real glass has, and the composition may really crystallise or unmix. VASP then calculated the cells in r²SCAN+rVV10 at one k-point, without spin. A cell counts as relaxed if no force is over 0.15 eV/Å. A learned potential proposes how the ions follow a strain or a field, and directions in which it slides are pinned. That can leave one cell's modulus a fifth too high. The moduli are Voigt's averages, an upper bound. Neighbours are counted within 1.32 times the cation's usual distance to its three nearest anions, and their means are over the cations. The mean bond length averages each kind of bond's median. The formation energy is from the elements' crystals and molecules, whose runs had their own cutoff and k-meshes, with no correction. The electrons' responses are plain r²SCAN's. The spectrum is of independent electrons on a finer mesh, with the empty bands raised by HSE06's shift. Tauc's line is fitted where α is 30,000 to 200,000 per cm, and no gap is given where it ends well below the cells' lowest transitions. The index is at 633 nm, from ε∞ in a finite field, with that spectrum's dispersion.", "check_against_measurements": {"summary": "Against measurements on dense films and bulk glasses of oxides and oxynitrides, this method's mean error, and its root-mean-square error in a change, were: density 1% low and 5% (45 cases); Young's modulus 18% low and 21% (29 cases); index 1% high and 3% (34 cases); dielectric constant κ 3% low and 37% (76 cases); Tauc gap 13% low and 23% (31 cases, and 1 with no value). Over amorphous materials of all sorts, they were 1% high and 2% for 50 bond lengths, and 1% high and 13% for 53 coordination numbers. No formation energy or thermal conductivity was compared.", "properties": {"density": {"bar": "met", "least_change_taken_as_resolved": "12%"}, "Young's modulus": {"bar": "missed, with an error in a change of 21% (23% among films), against a bar of 11% and 64% for predicting no change", "least_change_taken_as_resolved": "26%"}, "refractive index": {"bar": "missed, with an error in a change of 4.1% among films, against a bar of 3.5% and 19% for predicting no change", "least_change_taken_as_resolved": "7%"}, "dielectric constant κ": {"bar": "missed, with an error in a change of 37% (45% among films), against a bar of 15% and 90% for predicting no change", "least_change_taken_as_resolved": "45%"}, "Tauc gap": {"bar": "missed, with an error in a change of 23%, against a bar of 9% and 39% for predicting no change", "least_change_taken_as_resolved": "26%"}, "mean bond length": {"bar": "missed, with an error in a change of 2.7% among films, against a bar of 2% and 22% for predicting no change", "least_change_taken_as_resolved": "4%"}, "mean coordination number": {"bar": "missed, with an error in a change of 13% (15% among films), against a bar of 10% and 69% for predicting no change", "least_change_taken_as_resolved": "17%"}}}, "atoms_in_the_cell": {"B": 8, "O": 68, "Si": 23, "Zr": 5}, "density_g_per_cm3": 2.534, "youngs_modulus_gpa": 37.519, "mean_coordination": 3.861, "mean_bond_length_angstrom": 1.638, "formation_energy_ev_per_atom": -2.946, "static_dielectric_constant": 4.686, "refractive_index": 1.549, "tauc_gap_ev": 6.569, "bulk_modulus_gpa": 23.667, "shear_modulus_gpa": 15.18, "electronic_dielectric_constant": 2.365, "hse06_gap_between_levels_at_gamma_ev": 5.774, "failures": [], "structure_from_the_learned_potential": {"cubic_cell_side_angstrom": 11.412, "positions_angstrom": {"B": [[10.988, 3.807, 6.437], [5.411, 9.454, 0.329], [4.845, 4.065, 7.063], [4.162, 7.47, 0.173], [9.377, 4.699, 2.505], [6.03, 11.209, 5.176], [9.783, 10.762, 10.092], [2.914, 1.347, 8.929]], "O": [[2.581, 4.368, 4.84], [10.727, 7.952, 4.24], [1.657, 8.41, 5.22], [3.562, 4.04, 10.857], [10.192, 4.668, 7.118], [4.191, 7.2, 4.74], [9.964, 5.288, 10.394], [10.225, 10.039, 2.757], [0.934, 4.23, 10.687], [5.006, 10.347, 8.338], [2.342, 2.604, 9.033], [10.562, 3.02, 5.409], [4.251, 2.906, 6.705], [1.295, 2.712, 2.472], [5.503, 4.06, 8.385], [10.943, 10.551, 7.018], [0.191, 0.534, 1.541], [6.743, 9.211, 0.46], [5.113, 6.716, 10.953], [6.929, 2.127, 2.191], [8.913, 6.58, 8.295], [7.93, 2.239, 11.203], [2.764, 0.639, 2.174], [8.445, 5.535, 3.046], [9.253, 9.959, 5.132], [5.214, 0.639, 5.931], [1.812, 8.557, 8.386], [11.098, 10.488, 9.882], [9.308, 0.594, 9.71], [8.928, 3.794, 1.575], [4.902, 5.145, 6.294], [11.367, 7.449, 6.923], [6.371, 4.154, 0.669], [0.372, 6.591, 0.423], [10.108, 1.103, 3.681], [5.92, 7.472, 6.837], [3.512, 10.361, 3.991], [0.902, 3.857, 6.739], [6.649, 0.447, 9.748], [2.237, 6.115, 7.169], [1.852, 8.1, 2.266], [8.912, 6.457, 5.563], [0.608, 6.371, 9.226], [6.692, 0.352, 4.085], [6.21, 9.953, 5.547], [4.859, 10.462, 11.013], [8.362, 7.263, 10.894], [0.711, 5.907, 5.037], [7.425, 4.999, 9.671], [0.997, 11.251, 3.935], [4.138, 1.146, 9.53], [4.503, 8.568, 0.923], [6.539, 6.294, 4.53], [8.293, 10.207, 7.526], [2.236, 0.349, 8.329], [5.421, 2.668, 4.313], [3.026, 1.453, 4.738], [8.097, 2.588, 4.496], [9.206, 0.921, 6.206], [2.87, 7.078, 0.046], [2.145, 5.559, 2.064], [10.673, 4.754, 2.854], [6.936, 8.656, 9.322], [8.98, 9.831, 10.677], [7.781, 2.532, 8.64], [7.652, 4.655, 7.021], [8.313, 8.105, 3.535], [1.922, 1.936, 0.022]], "Si": [[5.385, 6.577, 5.63], [2.194, 3.24, 10.511], [7.169, 3.975, 8.376], [9.589, 9.047, 3.879], [5.141, 11.276, 9.625], [1.762, 6.885, 1.218], [7.553, 3.112, 1.086], [9.408, 10.744, 6.529], [1.536, 1.464, 1.497], [7.753, 8.785, 10.665], [8.697, 6.112, 9.84], [7.922, 1.402, 9.84], [4.429, 1.945, 5.391], [1.779, 5.035, 6.04], [0.133, 5.619, 10.554], [8.059, 6.616, 4.155], [9.486, 1.881, 4.949], [0.347, 7.493, 5.346], [8.943, 5.664, 6.948], [11.071, 0.004, 2.986], [6.779, 1.942, 3.774], [1.205, 7.143, 7.967], [2.583, 0.241, 3.744]], "Zr": [[5.316, 4.825, 10.62], [3.022, 8.48, 3.843], [0.899, 10.336, 8.368], [6.463, 9.299, 7.469], [1.166, 4.439, 3.3]]}}, "structure_relaxed_by_dft": {"cubic_cell_side_angstrom": 11.426, "positions_angstrom": {"B": [[10.999, 3.821, 6.441], [5.422, 9.462, 0.316], [4.853, 4.061, 7.078], [4.157, 7.481, 0.165], [9.398, 4.707, 2.508], [6.035, 11.218, 5.185], [9.798, 10.772, 10.101], [2.921, 1.355, 8.934]], "O": [[2.598, 4.381, 4.851], [10.739, 7.961, 4.251], [1.667, 8.433, 5.226], [3.573, 4.051, 10.872], [10.202, 4.7, 7.101], [4.179, 7.2, 4.781], [9.978, 5.296, 10.393], [10.233, 10.052, 2.764], [0.942, 4.244, 10.696], [5.023, 10.363, 8.32], [2.347, 2.612, 9.047], [10.571, 3.016, 5.424], [4.26, 2.9, 6.724], [1.289, 2.707, 2.485], [5.52, 4.062, 8.399], [10.969, 10.545, 7.011], [0.189, 0.535, 1.538], [6.755, 9.221, 0.475], [5.109, 6.732, 10.942], [6.942, 2.159, 2.209], [8.916, 6.601, 8.305], [7.926, 2.232, 11.223], [2.762, 0.638, 2.184], [8.464, 5.524, 3.079], [9.258, 9.954, 5.142], [5.2, 0.629, 5.93], [1.834, 8.567, 8.392], [11.122, 10.5, 9.887], [9.32, 0.594, 9.725], [8.942, 3.811, 1.565], [4.906, 5.144, 6.314], [11.394, 7.459, 6.93], [6.383, 4.168, 0.655], [0.36, 6.601, 0.428], [10.114, 1.105, 3.685], [5.949, 7.457, 6.858], [3.515, 10.38, 4.016], [0.903, 3.873, 6.744], [6.66, 0.455, 9.739], [2.254, 6.121, 7.186], [1.844, 8.099, 2.289], [8.896, 6.502, 5.58], [0.612, 6.388, 9.24], [6.701, 0.359, 4.098], [6.224, 9.96, 5.564], [4.876, 10.463, 10.997], [8.368, 7.272, 10.909], [0.721, 5.921, 5.046], [7.444, 5.004, 9.68], [0.988, 11.263, 3.934], [4.144, 1.143, 9.533], [4.5, 8.584, 0.911], [6.534, 6.304, 4.532], [8.322, 10.207, 7.552], [2.238, 0.358, 8.322], [5.42, 2.666, 4.333], [3.012, 1.455, 4.752], [8.104, 2.587, 4.522], [9.223, 0.906, 6.213], [2.863, 7.083, 0.057], [2.146, 5.556, 2.059], [10.701, 4.766, 2.845], [6.934, 8.682, 9.353], [8.998, 9.84, 10.691], [7.798, 2.541, 8.656], [7.662, 4.669, 7.03], [8.322, 8.111, 3.527], [1.936, 1.95, 0.034]], "Si": [[5.39, 6.571, 5.648], [2.199, 3.25, 10.527], [7.187, 3.983, 8.385], [9.599, 9.053, 3.881], [5.154, 11.288, 9.615], [1.751, 6.89, 1.225], [7.563, 3.124, 1.084], [9.425, 10.743, 6.537], [1.537, 1.465, 1.501], [7.767, 8.8, 10.691], [8.708, 6.124, 9.852], [7.935, 1.405, 9.852], [4.418, 1.943, 5.403], [1.789, 5.046, 6.051], [0.132, 5.629, 10.566], [8.056, 6.627, 4.158], [9.498, 1.88, 4.961], [0.357, 7.51, 5.35], [8.947, 5.691, 6.953], [11.075, 0.006, 2.982], [6.786, 1.952, 3.788], [1.216, 7.15, 7.979], [2.577, 0.24, 3.755]], "Zr": [[5.323, 4.84, 10.619], [3.041, 8.492, 3.851], [0.911, 10.348, 8.372], [6.487, 9.294, 7.483], [1.175, 4.442, 3.307]]}}, "run_times": ["melt and quench on the learned potential PET-MAD-S 1.6 (with VASP's single points, to correct its pressure), 6 runs (101 to 104 atoms): 13,576 to 14,102 s each on 4 vCPUs (AMD EPYC).", "r²SCAN+rVV10 relaxation in VASP, 6 runs (101 to 104 atoms): 269 to 1,560 s each on 16 vCPUs (AMD EPYC, Intel Xeon).", "r²SCAN response to a field in VASP, 4 runs (101 to 104 atoms): 1,047 to 2,501 s each on 16 vCPUs (AMD EPYC, Intel Xeon).", "r²SCAN+rVV10 force constants in VASP, 4 runs (101 to 104 atoms): 451 to 738 s each on 16 vCPUs (AMD EPYC).", "r²SCAN+rVV10 elastic constants in VASP, 6 runs (101 to 104 atoms): 928 to 1,678 s each on 16 vCPUs (AMD EPYC).", "HSE06 levels in VASP, 4 runs (101 to 104 atoms): 135 to 225 s each on 16 vCPUs (AMD EPYC, Intel Xeon).", "r²SCAN optical spectrum in VASP, 4 runs (101 to 104 atoms): 494 to 738 s each on 16 vCPUs (AMD EPYC, Intel Xeon).", "r²SCAN response to a field in VASP (again, by damped steps, as the Born charges had missed their sum rule), 2 runs (104 atoms): 2,447 to 2,686 s each on 16 vCPUs (AMD EPYC)."]}